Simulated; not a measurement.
{"formula": "Ba2AuGa3Sn4", "space_group": "P-4m2", "property": "optical response and colour of a metal", "method": {"name": "r²SCAN", "program": "dft", "known_error": "In our tests on 21 metals, its reflectance near 633 nm missed the measured one by 4 percentage points in the median, but by 19 to 28 in copper, TiN and AuAl₂, and in an earlier test by 38 in VN."}, "notes": ["The spectrum is that of independent particles, without local fields or spin–orbit coupling. The free electrons' damping isn't calculated, but taken as 0.1 eV. The transitions between bands are smeared by 0.1 eV, and their lifetimes, which would smooth peaks and dips, are left out.", "A reflectance is a flat surface's at normal incidence, and the colour is that of its mirror reflection in daylight. They and ε are means over polarisations. The film is free-standing and has that mean ε, and the sunlight is AM1.5G. The sphere is far smaller than the wavelength, and a value for a range is a mean over photon energy.", "The lowest plasmon is taken as the first energy at which ε₁ rises through zero with an ε₂ under 2, or under 5 if that zero is sharp. The strongest peak of energy loss can lie far higher. Over 8 eV ε₁ often grazes zero, so the plasmon can be many eV wide, and another zero could have counted. Its energy hasn't been tested against measurement.", "The remaining notes are on the crystal's structure and ground state.", "r²SCAN puts grey tin, the reference for Sn, about 0.1 eV per atom too far below white tin, the metal (against the real difference in Mehl et al., arXiv:2010.07168). So a metal's formation energy can be about 0.1 eV too high for each Sn atom, as our fit to measured intermetallics also finds, with a wide scatter. That changes its energy above the hull only where elemental Sn is a competing phase."], "structure": {"cell": {"a": 5.002, "c": 10.79}, "sites": [["Ba", "2g", 0, 0.5, 0.2374], ["Au", "1a", 0, 0, 0], ["Ga", "1b", 0.5, 0.5, 0], ["Ga", "2g", 0, 0.5, 0.6258], ["Sn", "1c", 0.5, 0.5, 0.5], ["Sn", "1d", 0, 0, 0.5], ["Sn", "2g", 0, 0.5, 0.8776]], "relaxed_in": "r²SCAN", "starting_structure": "a calculated one from the Alexandria database"}, "values": {"unscreened_plasma_energy_of_free_electrons_eV": 4.63, "least_unscreened_plasma_energy_over_polarisations_eV": 1.58, "polarisation_of_plasmon_and_onset": "across c", "lowest_plasmon_eV": 11.39, "interband_onset_eV": null, "reflectance_percent": {"450 nm": 58, "550 nm": 58, "633 nm": 60, "650 nm": 60}, "permittivity_at_633_nm": {"ε1": -2.9, "ε2": 26}, "interband_ε2": {"0.5 eV": 53, "0.75 eV": 31, "1 eV": 18, "1.25 eV": 22, "1.5 eV": 25, "2 eV": 25, "3 eV": 16, "5 eV": 5.6}, "plasmonic_quality_−ε1/ε2_at_633_nm": 0.11, "colour_CIELAB": {"L*": 81, "a*": 1, "b*": 0, "C*": 1}, "sunlight_absorbed_by_an_opaque_piece_percent": 38, "daylight_through_a_10_nm_film_percent": 20, "width_of_hyperbolic_range_eV": 0.2, "absorption_of_a_small_sphere_in_water_um2_per_um3": {"400 to 700 nm": 13, "700 to 1350 nm": 4.6}, "mean_interband_ε2_from_800_to_2500_nm": 27}, "ground_state": {"method": "r²SCAN", "program": "dft", "energy_above_hull_meV_per_atom": 39, "magnetic_order": "none"}, "notes_on_the_results": {"notes": ["The free electrons' plasma energy is 4.63 eV (5.6 across c and 1.6 along c). The plasmon is given for light polarised across c, where the crystal conducts best. With the transitions between bands, the lowest plasmon lies at 11.39 eV, where that polarisation's ε₁ rises through zero and ε₂, with the free electrons' part, is 0.50.", "Up to 8 eV, the mean ε₂ of the transitions between bands has a local peak of 27 at 1.7 eV. For light polarised across c, the ε₂ of the transitions between bands is already over 1 at 0.3 eV, the lowest energy that is looked at, so no onset is given. A clear window, in which it stays under 1 just above the plasmon, is looked for only where the plasmon lies under 5 eV.", "At 633 nm, by axis, ε is −5.5 + 23i across c and 2.4 + 31i along c.", "The absorption of a small sphere of it in water has no strong, clear peak between 0.5 and 5 eV, but rises to 94 μm² per μm³ by 5 eV. The sphere's plasmon needs ε₁ near −3.5 and a small ε₂.", "From 0.87 eV to 1.07 eV the crystal is hyperbolic: ε₁ is negative for one polarisation and positive for another, and in both larger in size than ε₂. The loss matters least at 0.93 eV, where ε is −37 + 26i across c and 19 + 13i along c. Its lower end is set by the positive ε₁, and just beyond it ε is 14 + 15i along c. Its upper end is set by the negative ε₁, and just beyond it ε is −21 + 21i across c."]}, "run_times": {"this_property": ["r²SCAN single point with independent-particle optics (10 atoms, 216 k-points, 153 bands, k·p interpolation between the k-points): 2.0 min on 4 vCPUs (AMD EPYC)."]}}